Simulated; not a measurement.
{"formula": "BaMoO3", "space_group": "P4/mmm", "property": "core-level binding energy in X-ray photoemission", "of": {"line": "Mo 3d5/2"}, "method": {"name": "r²SCAN+U (U = 2.7 eV on Mo) without the valence electrons' spin–orbit coupling, with a core electron lifted to the Fermi level on one atom in a supercell of 40 atoms, and the valence electrons relaxed (ΔSCF)", "program": "dft", "known_error": "We have set no line with a U against a measurement. Without one, r²SCAN's own energies in crystals with a gap were usually too high, by up to 1.3 eV for a 1s line and 3.8 for others."}, "notes": ["The spins were started in the crystal's antiferromagnetic order. The calculated moment on Mo, if it is real, would split the line into a multiplet. The hole's spin is lined up with it in the cheaper way, and only that one energy is given. Whether the hole leaves its atom in the same spin state isn't checked.", "The energies are the calculation's own, with no measured line to set their scale. In the supercell, the DFT code's search for a lower state of the electrons was off. Satellites, vibrations and surfaces are left out.", "The remaining notes are on the crystal's structure and ground state.", "r²SCAN+U can choose the wrong magnetic order, or give one to a crystal that really has none.", "With a U, an order of the d orbitals can distort a crystal far more than it really does."], "caution": "Some of these results are doubtful; see the notes after them.", "values": {"binding_energy_from_the_fermi_level_eV": null, "counted_from": "the Fermi level"}, "structure": {"cell": {"a": 4.135, "c": 3.965}, "sites": [["Ba", "1a", 0, 0, 0], ["Mo", "1d", 0.5, 0.5, 0.5], ["O", "1c", 0.5, 0.5, 0], ["O", "2e", 0, 0.5, 0.5]], "relaxed_in": "r²SCAN+U (U = 2.7 eV on Mo)", "starting_structure": "a calculated one from the Materials Project"}, "ground_state": {"method": "r²SCAN+U", "program": "dft", "energy_above_hull_meV_per_atom": 20, "magnetic_order": "antiferromagnetic"}, "notes_on_the_results": {"notes": ["A magnetic oxide or halide that has no gap here may be a false metal, whose orbitals can rearrange throughout the supercell once the hole lowers the symmetry, and so make the hole too cheap. A check of that in a cell of another size gave no result, so these numbers aren't counted as this crystal's values.", "These are the figures that aren't counted. Mo 229.14 eV.", "The remaining notes are on the crystal's structure and ground state.", "The crystal's relaxation began in space group Pm-3m with 5 atoms in the primitive cell, and didn't keep that symmetry.", "The crystal lies 20 meV per atom above another structure of this formula, one built by analogy with a form of SrMoO₃, in space group P4/mmm too but with its atoms arranged differently.", "Against the structure on which the magnetic orders were first compared, the lowest one's relaxation strains the crystal by up to 3.0%.", "The Mo ions lie on a symmetry axis and, by a rough count from the net moment, may have their d level partly filled. Uniform strains that split it led to no clearly lower state, but only parallel spins, which gained nothing by it, were started from a Jahn–Teller distortion that alternates from ion to ion. So r²SCAN+U could have missed a gap that needs such a distortion, or an order of the orbitals or charges.", "The crystal comes out as a metal with its U, which suits insulators: a U favours moments, and an order of charges or orbitals that would open a gap can be missed."]}, "run_times": {"this_property": ["r²SCAN+U single point (10 atoms, 300 k-points, spin-polarised): 12 s on 4 vCPUs (AMD EPYC).", "r²SCAN+U ΔSCF core-level binding energy from a ground state and a core-hole run, 2 runs (spin-polarised): 37 s (20 atoms, 5×5×5 k-mesh) and 83 s (40 atoms, 75 k-points) on 16 vCPUs (AMD EPYC).", "r²SCAN single point (10 atoms, 300 k-points, spin-polarised): 29 s on 4 vCPUs (AMD EPYC).", "r²SCAN ΔSCF core-level binding energy from a ground state and a core-hole run (40 atoms, 75 k-points, spin-polarised): 81 s on 16 vCPUs (AMD EPYC).", "Together these used 56 vCPU-minutes."]}}